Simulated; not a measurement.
{"formula": "C11H14ClNO", "space_group": "P-1", "property": "refractive index and optical absorption", "method": {"name": "r²SCAN+rVV10 by independent particles, moved to HSE06's gap, without excitons, local fields, phonons or spin–orbit coupling", "program": "dft", "known_error": "In our tests on three crystals of molecules or rare-gas atoms the refractive index was 6 to 9% too high, partly because their relaxed cells are denser than the measured ones."}, "notes": ["Local fields, which are strong in a molecule or a molecular ion, would lower the index most along its bonds, and can halve the birefringence, though they hardly changed a carbonate's.", "The onsets rest on HSE06's gap, which is too narrow in such crystals, and leave out excitons, which lower a real edge and so take back much of that error, or reverse it. In our two tests, that gap lay 0.3 and 0.4 eV above the measured edge of absorption.", "Coordinates of k are in the reciprocal axes of the conventional cell.", "The remaining notes are on the crystal's structure and ground state.", "In a crystal of molecules, the gap in r²SCAN+rVV10 was typically 35 to 45% narrower than by G₀W₀ in our tests."], "structure": {"cell": {"a": 5.139, "b": 7.641, "c": 13.125, "alpha": 90.07, "beta": 85.11, "gamma": 77.01}, "sites": [["C", "2i", 0.0128, 0.3815, 0.2464], ["C", "2i", 0.0234, 0.1181, 0.7152], ["C", "2i", 0.1131, 0.2609, 0.4411], ["C", "2i", 0.1376, 0.6347, 0.5771], ["C", "2i", 0.177, 0.8831, 0.104], ["C", "2i", 0.1882, 0.5722, 0.6744], ["C", "2i", 0.1825, 0.2006, 0.5454], ["C", "2i", 0.2257, 0.8181, 0.2119], ["C", "2i", 0.2641, 0.2772, 0.2626], ["C", "2i", 0.3129, 0.2186, 0.3605], ["C", "2i", 0.4073, 0.8011, 0.0256], ["H", "2i", -0.007, 0.849, 0.0821], ["H", "2i", 0.088, 0.9712, 0.7179], ["H", "2i", 0.1408, 0.0301, 0.1035], ["H", "2i", 0.2021, 0.8247, 0.4141], ["H", "2i", 0.1875, 0.1739, 0.7386], ["H", "2i", 0.2942, 0.5987, 0.5151], ["H", "2i", 0.283, 0.671, 0.2113], ["H", "2i", 0.3801, 0.4871, 0.6881], ["H", "2i", 0.3684, 0.8528, 0.9495], ["H", "2i", 0.3929, 0.8664, 0.2393], ["H", "2i", 0.4181, 0.244, 0.1996], ["H", "2i", 0.4045, 0.169, 0.9551], ["H", "2i", 0.436, 0.6551, 0.0216], ["H", "2i", 0.5059, 0.137, 0.3758], ["O", "2i", 0.4152, 0.1809, 0.5695], ["N", "2i", 0.0194, 0.8272, 0.3892], ["Cl", "2i", 0.0532, 0.5444, 0.8758]], "relaxed_in": "r²SCAN+rVV10", "starting_structure": "a measured one from the Crystallography Open Database"}, "values": {"refractive_index_at_long_wavelengths": 1.73, "electronic_permittivity": 3.0, "refractive_index_at_589_nm": 1.77, "refractive_index_at_589_nm_by_polarisation": {"at 19° from b": 1.56, "at 25° from a": 1.81, "at 18° from c": 1.92}, "birefringence_at_long_wavelengths": 0.314, "birefringence_at_589_nm": 0.357, "abbe_number": 26, "onset_of_direct_absorption_at_1_per_μm_eV": 4.72, "onset_above_band_gap_eV": 0.17, "onset_of_direct_absorption_at_10_per_μm_eV": 4.74, "direct_absorption_at_589_nm_per_μm": 0, "efficiency_of_an_ideal_solar_cell_0.5_μm_thick_by_direct_absorption_percent": 0.0}, "ground_state": {"method": "r²SCAN+rVV10", "program": "dft", "energy_above_hull_meV_per_atom": 166, "magnetic_order": "none"}, "notes_on_the_results": {"notes": ["Every transition is moved up by 0.84 eV, which makes the least direct gap 4.72 eV, as in HSE06. The band gap in HSE06 is 4.55 eV, and without phonons nothing is absorbed between the two.", "The transition across r²SCAN+rVV10's least direct gap, at a point near k = (0.48, 0.04, −0.08), is weak: its Kane energy 2|p|²/m is 0.36 eV, as a mean over polarisations. The first transition at that point whose mean Kane energy is 1 eV or more lies 0.04 eV higher. But absorption is strong just above that gap, so the transition across the least direct gap doesn't describe the edge.", "The polarisations' onsets lie close together: their spread, from where one reaches 1 per μm to where all do, is 0.05 eV.", "Up to 12 eV, the mean ε₂, smoothed by 0.1 eV, has peaks of 4.2 at 5.5 eV, 2.1 at 6.2 eV, 1.1 at 7.6 eV and 2.2 at 9.8 eV.", "The remaining notes are on the crystal's structure and ground state.", "Its volume ends 5% smaller than in the measured structure from which it began. The calculation leaves out thermal and zero-point expansion."]}, "run_times": {"this_property": ["HSE06 single point with band energies (56 atoms, 12 k-points, bands at 8 k-points): 17 s on 16 vCPUs (AMD EPYC).", "r²SCAN+rVV10 single point with independent-particle optics (56 atoms, 40 k-points, 20-point k-mesh for the optics, 203 bands, k·p interpolation between the k-points): 60 s on 16 vCPUs (Intel Xeon).", "r²SCAN+rVV10 single point with independent-particle optics (56 atoms, 40 k-points, 1 k-point for the optics, 82 empty bands): 46 s on 16 vCPUs (Intel Xeon).", "Together these used 33 vCPU-minutes."]}}